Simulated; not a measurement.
{"formula": "TmCd", "space_group": "Pm-3m", "property": "the elastic constants, and the bulk, shear and Young's moduli", "method": {"name": "small strains, starting from the crystal as relaxed in PBE", "program": "our DFT code", "run_in": "PBE", "as_run": ["Our DFT code strained the relaxed crystal, in PBE."], "in_general": "The cell is strained slightly along each independent direction, its atoms are relaxed, and the elastic constants are read from the stresses, in the ground state's own method and magnetic order. The moduli are Hill's means for a dense polycrystal at 0 K. They say how a perfect crystal gives at first, and nothing of when it yields or breaks. Our DFT code, VASP or ABINIT gives the forces and stresses, and our own scripts fit the constants to them. Outside our DFT code they also relax the atoms, and they correct VASP's stress for its cutoff.", "caveats": ["Our PAW files hold the 4f electrons of Tm in the core, as those of a trivalent ion, so its 4f moments and levels are left out unless a method treats that shell by name."]}, "notes": ["Our DFT code strained the relaxed crystal, in PBE."], "caution": "Some of these results are doubtful; see the notes after them.", "structure": {"cell": {"a": 3.697}, "sites": [["Tm", "1a", 0, 0, 0], ["Cd", "1b", 0.5, 0.5, 0.5]], "relaxed_in": "PBE", "starting_structure": "a measured one from the Crystallography Open Database"}, "values": {"bulk_modulus_in_GPa": 61, "shear_modulus_in_GPa": 28, "Young's_modulus_in_GPa": 74}, "notes_on_the_results": {"notes": ["Elastic constants in GPa (atoms relaxed under strains of about 2%): C₁₁ = 79.5, C₁₂ = 51.5, C₄₄ = 45.3.", "A polycrystal, by Hill's mean: bulk modulus 60.9 GPa, shear modulus 28.3 GPa, Young's modulus 73.6 GPa, Poisson's ratio 0.30. The crystal is so anisotropic that the mean is only a rough guide, since Reuss's and Voigt's bounds put the shear modulus between 23.9 and 32.8 GPa."]}, "run_times": {"this_calculation": ["Our DFT code, PBE relaxation in a fixed cell for the elastic constants, 2 runs (2 atoms, 22×22×22 k-mesh, 1 step): 5 to 8 s each on 16 vCPUs (AMD EPYC)."]}}